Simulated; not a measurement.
{"formula": "MnAu4Zn7", "space_group": "P-1", "property": "Mössbauer parameters", "of": {"nucleus": "197Au"}, "method": {"name": "r²SCAN", "program": "dft", "known_error": "Those of linear gold(I) were 11 to 38% too small, and those of square-planar gold(III) up to 1.9 mm/s off, most of all where the measured one is near zero. These runs use the DFT code's usual PAW data, as the ground state did."}, "notes": ["The hyperfine field rests on the calculated magnetic order, leaves out its orbital and dipolar parts, which can be as large, and isn't given as a value. It has hardly been tested at this nucleus, and may be several times off.", "Spin–orbit coupling is left out, which can move the gradients at and beside Au. In our tests it moved some heavy elements' by next to nothing, and Bi's in Bi₂Se₃ by over half.", "The gradients are those of the magnetic state, whose order, uneven filling of the orbitals or slight distortion can give a site a gradient or an asymmetry that the structure's symmetry forbids.", "The line was fitted to shifts from −1.47 to +2.45 mm/s, so one outside that range may be further off.", "The remaining notes are on the crystal's structure and ground state.", "r²SCAN can give a metal moments that are too large, or that the real one lacks, and can choose the wrong order."], "values": {"sites": {"Au1": {"isomer_shift_mm_per_s": null, "quadrupole_splitting_mm_per_s": 0.44, "Vzz_1e21_V_per_m2": 4.01, "asymmetry": 0.45, "Vzz_axis": "at 72° to its shortest bond (to Zn)", "contact_hyperfine_field_T": null}, "Au2": {"isomer_shift_mm_per_s": null, "quadrupole_splitting_mm_per_s": 1.0, "Vzz_1e21_V_per_m2": 8.65, "asymmetry": 0.77, "Vzz_axis": "at 84° to its shortest bond (to Zn)", "contact_hyperfine_field_T": null}}}, "structure": {"cell": {"a": 5.015, "b": 5.45, "c": 6.912, "alpha": 85.43, "beta": 77.37, "gamma": 86.63}, "sites": [["Mn", "1a", 0, 0, 0], ["Au", "2i", 0.2213, 0.5293, 0.3135], ["Au", "2i", 0.2863, 0.7827, 0.6708], ["Zn", "1c", 0, 0.5, 0], ["Zn", "2i", 0.2136, 0.0215, 0.33], ["Zn", "2i", 0.2897, 0.2755, 0.6633], ["Zn", "2i", 0.4855, 0.2384, 0.0032]], "relaxed_in": "r²SCAN", "starting_structure": "a calculated one from the Alexandria database"}, "ground_state": {"method": "r²SCAN", "program": "dft", "energy_above_hull_meV_per_atom": 41, "magnetic_order": "antiferromagnetic"}, "notes_on_the_results": {"notes": ["The parameters are for atoms at rest. Velocities are for the γ ray of 77.3 keV. The splitting has the sign of eQVzz, for the ground level's tabulated quadrupole moment Q of +547 mb (Stone, IAEA, INDC(NDS)-0833, 2021). A site's number counts its element's sites in the structure's order.", "At Au1 the isomer shift comes out as +1.83 mm/s.", "At Au1 the calculation gives a contact hyperfine field of size 15.8 T.", "At Au2 the isomer shift comes out as +2.69 mm/s.", "At Au2 the calculation gives a contact hyperfine field of size 38.1 T.", "By Löwdin's projections in the DFT code, Au1's d orbitals hold 9.77 electrons, and dxy + dx²−y² − (dxz + dyz)/2 − dz² is 0.00, with z along the axis of Vzz; Au2's d orbitals hold 9.76 electrons, and dxy + dx²−y² − (dxz + dyz)/2 − dz² is −0.02, with z along the axis of Vzz. These counts move charge from anions to cations, so they compare only between sites with like neighbours, and to about 0.03 electron. A positive imbalance makes Vzz more positive, but uneven p orbitals, which aren't counted, often outweigh it.", "The isomer shift is against a source in Pt, from the density at the nucleus by a straight line that is fitted to the measured shifts of 12 sites. It misses those by nearly a fifth of their range, so the shift isn't given as a value."]}, "run_times": {"this_property": ["r²SCAN single point with electric field gradients (24 atoms, 560 k-points, spin-polarised): 5.3 min on 60 vCPUs (Intel Xeon).", "r²SCAN single point with electric field gradients on a coarser k-mesh as a check (24 atoms, 280 k-points, spin-polarised): 5.7 min on 16 vCPUs (Intel Xeon).", "r²SCAN single point (24 atoms, 280 k-points, spin-polarised): 2.5 min on 16 vCPUs (AMD EPYC).", "Together these used 7.5 vCPU-hours."]}}